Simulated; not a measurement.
{"formula": "BaAg2Au9", "space_group": "R-3m", "property": "electric field gradients and quadrupole couplings", "method": {"name": "r²SCAN", "program": "dft", "known_error": "These runs use's own PAW data, which differ from the ground state's."}, "notes": ["The gradients are for atoms at rest. Vzz is the tensor's principal value of largest size. A coupling is the size of eQVzz/h, for the isotope's tabulated quadrupole moment Q (Stone, IAEA, INDC(NDS)-0833, 2021). A site's number counts its element's sites in the structure's order.", "Spin–orbit coupling is left out, which can move the gradients at and beside Au. In our tests it moved some heavy elements' by next to nothing, and Bi's in Bi₂Se₃ by over half."], "caution": "Some of these results are doubtful; see the notes after them.", "structure": {"cell": {"a": 5.634, "c": 26.865}, "sites": [["Ba", "3a", 0, 0, 0], ["Ag", "6c", 0, 0, 0.1521], ["Au", "3b", 0, 0, 0.5], ["Au", "6c", 0, 0, 0.3337], ["Au", "18h", 0.1637, 0.8363, 0.2466]], "relaxed_in": "r²SCAN", "starting_structure": "a calculated one from the Alexandria database"}, "values": {"sites": {"Ba": {"Vzz_1e21_V_per_m2": 6.18, "asymmetry": 0.0, "isotope": "137Ba", "quadrupole_coupling_size_MHz": 35.3, "highest_NQR_line_MHz": 17.6}, "Ag": {"Vzz_1e21_V_per_m2": -1.31, "asymmetry": 0.0}, "Au1": {"Vzz_1e21_V_per_m2": -22.8, "asymmetry": 0.0, "Vzz_axis": "along c", "isotope": "197Au", "quadrupole_coupling_size_MHz": 301, "highest_NQR_line_MHz": 151}, "Au2": {"Vzz_1e21_V_per_m2": -31.6, "asymmetry": 0.0, "Vzz_axis": "along c", "isotope": "197Au", "quadrupole_coupling_size_MHz": 418, "highest_NQR_line_MHz": 209}, "Au3": {"Vzz_1e21_V_per_m2": -22.8, "asymmetry": 0.66, "Vzz_axis": "at 42° to its shortest bond (to Au)", "isotope": "197Au", "quadrupole_coupling_size_MHz": 301, "highest_NQR_line_MHz": 161}}}, "ground_state": {"method": "r²SCAN", "program": "dft", "energy_above_hull_meV_per_atom": 46, "magnetic_order": "none"}, "notes_on_the_results": {"notes": ["By Löwdin's projections in the DFT code, Au1's d orbitals hold 9.76 electrons, and dxy + dx²−y² − (dxz + dyz)/2 − dz² is +0.05, with z along the axis of Vzz; Au2's d orbitals hold 9.74 electrons, and dxy + dx²−y² − (dxz + dyz)/2 − dz² is +0.03, with z along the axis of Vzz; Au3's d orbitals hold 9.74 electrons, and dxy + dx²−y² − (dxz + dyz)/2 − dz² is +0.04, with z along the axis of Vzz. These counts move charge from anions to cations, so they compare only between sites with like neighbours, and to about 0.03 electron. A positive imbalance makes Vzz more positive, but uneven p orbitals, which aren't counted, often outweigh it.", "The gradient at Au1, Au2 and Au3 is less sure than the known error says. Those of linear gold(I) were 11 to 38% too small, and those of square-planar gold(III) up to 1.9 mm/s off, most of all where the measured one is near zero.", "At Ba and Ag, a coarser mesh of k-points may change the gradient by up to a quarter, or by 0.04 × 10²¹ V/m² where it is small."]}, "run_times": {"this_property": ["r²SCAN single point with electric field gradients (12 atoms, 864 k-points): 1.7 min on 4 vCPUs (Intel Xeon).", "r²SCAN single point with electric field gradients on a coarser k-mesh as a check (12 atoms, 392 k-points): 25 s on 4 vCPUs (Intel Xeon).", "r²SCAN single point (12 atoms, 392 k-points): 78 s on 4 vCPUs (Intel Xeon).", "Together these used 14 vCPU-minutes."]}}